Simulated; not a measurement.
{"defect": "a vacancy of S", "passivant": "NH", "place": "1.5 Å into the monolayer MoS₂ from interface 1, monolayer MoS₂ under amorphous SiO₂", "stack": "amorphous SiO₂ on monolayer MoS₂", "series": ["the passivants of one S vacancy (at S10, a vacancy of S) in a stack of amorphous SiO₂ on monolayer MoS₂, by the passivant"], "model": "The clean cell has 183 atoms and is 12.7 × 11.0 Å in the plane. It repeats 6 Å of monolayer MoS₂ and 16 Å of amorphous SiO₂, with no vacuum. The periodic stack alternates unstrained monolayer MoS₂ with amorphous SiO₂, whose outermost O atoms are 14 Å apart, across van der Waals gaps. The oxide's faces have 2.9 hydroxyl groups per nm². The oxide was melted and quenched alone, between flat walls, on the learned potential NEP89, and then annealed on the learned potential PET-MAD, while a restraint kept the film from polarising along the normal. This one was chosen from 8 that r²SCAN+rVV10 relaxed, by their energies, gaps, built-in fields and odd coordinations. r²SCAN+rVV10 aged it by keeping whichever of 84 local disturbances lowered it, and relaxed its atoms and its period. It is one model of many possible local structures.", "method": "Plane-wave PAW DFT in our DFT code, with waves that fade out about a cutoff of 510 eV and end at 561, the one k-point (¼, ¼, ¼) and 0.01 eV of Gaussian smearing. The meta-GGA r²SCAN and the screened hybrid HSE06 each relaxed all the atoms, at a fixed lattice. In this stack r²SCAN has rVV10 and HSE06 has D3(BJ), and the others have no dispersion. In the model that corrects for periodic images, the sheet has its bulk crystal's permittivities over one layer's spacing, and a further 0.6 Å of vacuum, with smoothed edges, parts it from the insulator on each side. That width was fitted to the far atoms' potentials in 58 charged states of such stacks with glasses, and in five with h-BN. The learned potential PET-MAD, which knows no charge, relaxed 48 starts of the bare defect and 78 with the passivant, and proposed their forms. Rough neutral single points, and then the relaxed states' orbitals, suggested which charges could be stable with the Fermi level between about -0.3 and 2.4 eV on HSE06's scale below. No charge past ±4 was tried, nor past ±2 in a cell that differs from the clean one only by an O atom or an added H. r²SCAN relaxed the likeliest forms, and any that were built by rule, with the charge +4, +3, +2, +1, 0, −1, −2, −3 or −4 when bare and +2, +1, 0, −1 or −2 with the passivant. In each charge that the bare defect or the passivated one held, it also relaxed any new form among the lowest two that another learned potential found from those forms and 32 or more distortions. For the bare and the passivated defect that search had two rounds, whose starts and forms are counted together, repeats included. The second had more and other distortions, and handed up to twice as many forms to r²SCAN. HSE06 relaxed the lowest of them, and further starts. Each charge's lowest state was then solved again with a free spin and a search for lower electronic states. A charge counts only if it stays at the defect, and its periodic images are removed by this study's own solution of Komsa and Pasquarello's model for layered dielectrics. The single points are only of the charges that HSE06 holds. So small a cell can't show a shallow level. A layer's band edges are calculated apart, in the same functional on a k-mesh, and lined up by the potential at its inner atoms. They are the bulk material's, and lack a thin layer's confinement, though a monolayer's are those of the lone sheet. A crystal's have r²SCAN's shift from spin–orbit coupling, which nothing else has, and a glass's lie in the tails of its bands. No energy has vibrations or temperature.", "known_errors": "Against 10 measured activation energies of H₂'s reaction with dangling bonds and of the H's loss, with zero-point terms, HSE06 was 0.35 eV off on average (16% of their size). That missed our marks, but beat predicting no change between like cases. The others' mean misses were: HISS 0.36 eV (17%), r²SCAN 0.39 eV (18%). At the Si and Ge of a channel, its barriers counted from H₂ in the gas were on average 0.33 eV too low (21%), and its energies to free an H atom 0.48 eV too high (18%). Some of the measured barriers count from H₂ dissolved in the oxide, which could move that first error by 0.1 eV (6%) either way. Those are all in Si, SiGe, SiC or SiO₂, and no other material's, passivant's or step's energy was checked. r²SCAN's anharmonic X–H stretches were on average 2.6% from 12 measured ones, some of them on free surfaces. That failed our check, as it did no better between like cases than predicting no change. Against 10 measured levels of dangling bonds at Si and SiC under SiO₂, HSE06 was 0.58 eV off on average (28% of the gap). That failed our check, as it did no better between like cases than predicting no change. On Si its +1/0 levels were on average 0.31 eV too low (28%), and its 0/−1 levels 0.13 eV too high (12%). On SiC those of a C adatom over a second-layer C, which may not be the measured centre, were 2.01 eV too high (62%). Against 46 measured levels of main-group defects in bulk crystals, placed in the middle of such stacks' channels, HSE06 gave a value for 43, and was 0.13 eV off on average (7% of the gap). That missed our marks, but beat predicting no change between like cases. Against 24 measured levels of transition metals placed likewise, HSE06 was 0.18 eV off on average (13% of the gap). That passed our check. Against 9 measured levels in insulators, which are less surely assigned, HSE06 gave a value for 7, and was 0.54 eV off on average (8% of the insulator's calculated gap), mostly too low. That missed our marks, but beat predicting no change between like cases. Against 36 measured valence offsets at insulators, HSE06 was 0.73 eV off on average (36% of their size), mostly too low. That missed our marks, but beat predicting no change between like cases. HSE06's isotropic hyperfine couplings were a median of 22% from 9 measured ones. That missed our marks, but beat predicting no change between like cases. This stack's HSE06 barrier for holes from MoS₂ into amorphous SiO₂, as a mean over its interfaces, is 1.17 eV (30%) under one laboratory's measurement. A 4×4 k-mesh moved r²SCAN's formation energies of seven defects by up to 0.03 eV (about 1%) in a stack on Si that is 12 Å wide, and a Si vacancy's by 0.18 eV (about 5%) in one of 11 Å. The search for forms had one round unless the method says two, and it can miss a lower one, above all in a glass. After one round, a harder search put some charge over 0.1 eV lower in r²SCAN in 18 of 70 random defects, by 0.55 eV on average (19% of those formation energies) and up to 1.3. After two, a third round did so in 8 of 50 others, by 0.47 eV on average (23% of those formation energies) and up to 1.0. A state with fewer than two unpaired electrons had our DFT code's light search for lower electronic states, and its standard one lowered none of 180 such states. In 139 defects, VASP's r²SCAN levels on the same structures differed by 0.02 eV on average (0.8% of the first layer's HSE06 gap). In 73 cases drawn at random, a wider search from another seed found a passivated form over 0.1 eV lower in r²SCAN for 21, by up to 3.44 eV (74% of its binding energy). In 69 cases, VASP's r²SCAN binding energy on the same structures differed by 0.03 eV on average (0.5%).", "notes": ["Bare: In r²SCAN charge −2 lies 0.21 eV lower, by its relaxation alone, once the defect has moved to a site nearby, which isn't counted here.", "Bare: In charge −2 the atoms ended in different forms in HSE06 and r²SCAN, so part of their difference is one of structure.", "Bare: In HSE06's charge −2 the whole sheet has slid along the film, as only so small a cell allows. That is in its energy.", "Bare: HSE06's charge −1 has opposed spins, and is a broken-symmetry state.", "Bare: At a level outside the gap of monolayer MoS₂, one of the two charges would in time give its carrier to those bands. It stays at the defect here, since this thin cell's gap is wider or its own atoms hold it.", "With the passivant: Other charges were tried only in r²SCAN, which gave none that HSE06 took up. This cell can't show a shallow level.", "Bare: In HSE06's charge −2 the atoms that have moved or rebonded reach nearly or right across the cell, so that form may need its own periodic images. "], "conventions": "Edges, levels and orbitals count from each functional's own valence edge of monolayer MoS₂, where that layer comes nearest to the bare defect. A built-in field makes that edge vary with depth, which moves any energy that changes the charge. A binding energy is what it takes to remove the passivant, and a reaction energy is negative where passivation gives energy off. An energy at an edge or at mid-gap has the Fermi level there in monolayer MoS₂, and each defect in its lowest held charge. Atoms keep their numbers in the clean stack, added ones follow those, and z runs across the layers. Each near atom is at its periodic image nearest the defect, so a bond may cross the cell's edge. An IAO charge is an atom's charge in our DFT code's intrinsic atomic orbitals.", "band_edges_eV": {"HSE06": {"monolayer MoS₂": {"valence": 0.0, "conduction": 2.12}, "amorphous SiO₂": {"valence": -2.7, "conduction": 4.77}}, "HISS": {"monolayer MoS₂": {"valence": 0.0, "conduction": 2.14}, "amorphous SiO₂": {"valence": -3.33, "conduction": 5.22}}, "TASK": {"monolayer MoS₂": {"valence": 0.0, "conduction": 1.76}, "amorphous SiO₂": {"valence": -2.31, "conduction": 6.19}}, "r²SCAN": {"monolayer MoS₂": {"valence": 0.0, "conduction": 1.73}, "amorphous SiO₂": {"valence": -2.06, "conduction": 4.18}}}, "binding_energy_eV": {"against a free NH radical": {"with both in charge 0": {"HSE06": 6.53, "HISS": 6.19, "r²SCAN": 6.4}, "at the valence edge": {"HSE06": 6.53, "HISS": 6.19, "r²SCAN": 6.4}, "at mid-gap": {"HSE06": 6.53, "HISS": 6.19, "r²SCAN": 6.4}, "at the conduction edge": {"HSE06": 5.85, "HISS": 5.18, "r²SCAN": 6.0}}}, "reaction_energy_at_mid-gap_eV": {"exchanging atoms with N₂ molecules and H₂ molecules": {"HSE06": -3.06, "HISS": -2.88, "r²SCAN": -2.94}, "from NH₃, giving off H₂": {"HSE06": -1.94, "HISS": -1.66, "r²SCAN": -1.94}}, "effect on the gap of monolayer MoS₂": {"bare, it has a deep level in the gap; with the passivant, it is neutral across the gap": ["HSE06", "HISS", "r²SCAN"]}, "lowest_held_charges_as_the_Fermi_level_rises_through_that_gap": {"bare": {"HSE06": ["0", "−1"], "HISS": ["0", "−1", "−2"], "TASK": ["0", "−1"], "r²SCAN": ["0", "−1"]}, "passivated": {"HSE06": ["0"], "HISS": ["0"], "r²SCAN": ["0"]}}, "charge_transition_levels_eV": {"bare": {"+1/0": {"HSE06": -0.06, "HISS": -0.05, "TASK": -0.15}, "0/−1": {"HSE06": 1.45, "HISS": 1.18, "TASK": 1.44, "r²SCAN": 1.33}, "−1/−2": {"HSE06": 2.13, "HISS": 2.09, "TASK": 2.14, "r²SCAN": 2.09}}, "passivated": "No deep level was found."}, "agreement_of_the_functionals": {"spread_of_the_binding_energy_at_mid-gap": "0.34 eV, or 5% of HSE06's binding energy", "all_give_the_reaction_with_the_elements_one_sign": true, "all_give_one_effect_on_the_gap": true}, "bare_at_mid-gap_in_HSE06": [{"charge": "0", "net_spin_moment_mu_B": 0, "atoms": [{"atom": "Mo23", "bonds_angstrom": {"S11": 2.355, "S25": 2.373, "S14": 2.377, "S24": 2.381, "S13": 2.385}, "iao_charge": 0.37, "iao_charge_in_the_clean_stack": 0.41}, {"atom": "Mo9", "bonds_angstrom": {"S11": 2.356, "S4": 2.37, "S3": 2.372, "S5": 2.376, "S2": 2.383}, "iao_charge": 0.38, "iao_charge_in_the_clean_stack": 0.41}, {"atom": "Mo20", "bonds_angstrom": {"S11": 2.356, "S7": 2.371, "S22": 2.372, "S8": 2.374, "S21": 2.383}, "iao_charge": 0.38, "iao_charge_in_the_clean_stack": 0.41}], "distances_across_the_defect_angstrom": {"Mo23–Mo20": 3.08, "Mo23–Mo9": 3.08, "Mo9–Mo20": 3.08}, "largest_move_of_a_host_atom_angstrom": {"within 5 Å": 0.13, "beyond": 0.13}, "localised_orbitals": [{"eV": -0.2, "spin": "both", "filling": 1.0, "share_on_the_near_atoms": 0.49, "largest_shares": {"Mo9": 0.1, "Mo20": 0.1, "Mo23": 0.09, "Mo29": 0.04}}, {"eV": 1.76, "spin": "both", "filling": 0.0, "share_on_the_near_atoms": 0.78, "largest_shares": {"Mo20": 0.26, "Mo23": 0.2, "Mo9": 0.11}}, {"eV": 1.79, "spin": "both", "filling": 0.0, "share_on_the_near_atoms": 0.79, "largest_shares": {"Mo9": 0.27, "Mo23": 0.18, "Mo20": 0.12}}], "included_correction_for_periodic_images_eV": 0.0}], "passivated_in_HSE06": [{"charge": "0", "net_spin_moment_mu_B": 0, "atoms": [{"atom": "N184", "bonds_angstrom": {"H185": 1.014, "Mo23": 2.082, "Mo9": 2.082, "Mo20": 2.084}, "bond_angles_degrees": [95.3, 95.4, 95.5, 120.9, 121.4, 121.7], "iao_charge": -0.76}, {"atom": "H185", "bonds_angstrom": {"N184": 1.014}, "iao_charge": 0.33}], "new_bonds_angstrom": {"Mo9–N184": 2.08, "Mo20–N184": 2.08, "Mo23–N184": 2.08, "N184–H185": 1.01}, "largest_move_of_a_host_atom_angstrom": {"within 5 Å": 0.15, "beyond": 0.12}, "included_correction_for_periodic_images_eV": 0.0, "near_atoms_angstrom": {"N184": [0.0, 0.0, -0.51], "H185": [0.0, 0.0, 0.51], "Mo9": [-1.53, -0.89, -1.59], "Mo23": [0.01, 1.78, -1.58], "Mo20": [1.55, -0.88, -1.59], "S7": [1.56, -2.68, -0.02], "S2": [-1.56, -2.69, -0.01], "S4": [-3.11, 0.01, -0.04], "S13": [-1.56, 2.71, -0.01], "S24": [1.57, 2.7, -0.01], "S21": [3.13, 0.0, -0.02], "S11": [0.01, 0.01, -3.19], "O149": [-1.63, -0.06, 3.28], "Mo6": [0.01, -3.64, -1.54], "Mo12": [-3.16, 1.83, -1.55], "Mo35": [3.17, 1.83, -1.55], "O106": [0.82, -0.65, 4.24], "S8": [1.59, -2.74, -3.09], "S25": [1.59, 2.75, -3.09]}}], "hydrogen's_vibrations_in_r²SCAN": {"charge": "0", "stretches_with_only_that_bond's_atoms_moving_per_cm": [{"bond": "N184–H185", "length_angstrom": 1.018, "with_H": {"harmonic": 3470, "anharmonic_fundamental": 3316}, "with_D": {"harmonic": 2535, "anharmonic_fundamental": 2453}}]}, "higher_forms_with_the_passivant": {"charge 0": {"r²SCAN": [{"eV_higher": 2.31, "net_spin_moment_mu_B": 0, "new_bonds_angstrom": {"Mo9–N184": 2.04, "Mo20–N184": 2.05, "Mo23–N184": 2.04, "O149–H185": 0.99}}, {"eV_higher": 2.41, "net_spin_moment_mu_B": 0, "new_bonds_angstrom": {"Mo9–N184": 2.02, "S13–H185": 1.36, "Mo20–N184": 2.02, "Mo23–N184": 1.99}}]}}, "charges_tried_and_not_held_with_the_passivant": {"r²SCAN": {"−1": "an electron lay in the stack's own empty states, wholly or in part"}}, "run_times": ["r²SCAN relaxation in our DFT code, 29 runs (182 to 183 atoms): 63 to 773 s each on 16 vCPUs (AMD EPYC, Intel Xeon).", "search of the defect's forms with the learned potential PET-MAD, 4 runs (182 to 184 atoms): 115 to 227 s each on 16 vCPUs (AMD EPYC, Intel Xeon).", "r²SCAN single point with a search for lower states in our DFT code, 4 runs (182 to 183 atoms): 199 to 574 s each on 16 vCPUs (AMD EPYC).", "r²SCAN rough single points on the proposed forms in our DFT code, 4 runs (182 to 184 atoms): 58 to 88 s each on 16 vCPUs (AMD EPYC 9755, Intel Xeon).", "relaxations with a learned potential, and not DFT, 8 runs (182 to 184 atoms): 6 to 11 s each on one shared H100.", "HSE06 relaxation in our DFT code (183 atoms): 453 s on 16 vCPUs (AMD EPYC).", "HSE06 single point with a search for lower states in our DFT code (183 atoms): 909 s on 16 vCPUs (AMD EPYC).", "HSE06 relaxation in our DFT code, 4 runs (182 atoms): 26 to 45 s each on one H200.", "HSE06 relaxation in our DFT code, 4 runs (182 to 184 atoms): 17 to 54 s each on one H100.", "HSE06 single point with a search for lower states in our DFT code, 2 runs (182 to 184 atoms): 39 to 42 s each on one H100.", "HSE06 single point with a search for lower states in our DFT code, 3 runs (182 atoms): 43 to 72 s each on one H200.", "HISS single point with a search for lower states in our DFT code, 2 runs (182 to 184 atoms): 58 to 76 s each on one H100.", "HISS single point with a search for lower states in our DFT code (183 atoms): 1,029 s on 16 vCPUs (AMD EPYC).", "HISS single point with a search for lower states in our DFT code, 3 runs (182 atoms): 88 to 121 s each on one H200.", "TASK single point with a search for lower states in our DFT code, 5 runs (182 to 183 atoms): 193 to 623 s each on 16 vCPUs (AMD EPYC).", "r²SCAN relaxation in our DFT code, 17 runs (184 atoms): 14 to 28 s each on one H100.", "r²SCAN single point with a search for lower states in our DFT code (184 atoms): 19 s on one H100.", "r²SCAN displacements of hydrogen in our DFT code (184 atoms): 299 s on 16 vCPUs (AMD EPYC 9755)."]}